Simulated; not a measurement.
{"formula": "C18H14N4O2", "space_group": "P-1", "property": "band gap", "method": {"name": "HSE06, without phonons or spin–orbit coupling, but for the values that name the coupling", "program": "dft", "known_error": ""}, "notes": ["Coordinates of k are in the reciprocal axes of the conventional cell."], "structure": {"cell": {"a": 5.709, "b": 7.596, "c": 8.685, "alpha": 81.65, "beta": 75.22, "gamma": 72.13}, "sites": [["C", "2i", 0.0266, 0.4345, 0.3533], ["C", "2i", 0.0438, 0.3571, 0.2013], ["C", "2i", 0.2105, 0.4698, 0.5629], ["C", "2i", 0.2384, 0.4037, 0.4168], ["C", "2i", 0.2498, 0.1498, 0.9039], ["C", "2i", 0.2923, 0.8044, 0.255], ["C", "2i", 0.3575, 0.2712, 0.9492], ["C", "2i", 0.3866, 0.0462, 0.7748], ["C", "2i", 0.3783, 0.933, 0.3059], ["H", "2i", 0.066, 0.1391, 0.9693], ["H", "2i", 0.1121, 0.7807, 0.3159], ["H", "2i", 0.2649, 1.0128, 0.4066], ["H", "2i", 0.3082, 0.9489, 0.7398], ["H", "2i", 0.3435, 0.4602, 0.1005], ["H", "2i", 0.3717, 0.4465, 0.6146], ["H", "2i", 0.4243, 0.3297, 0.3523], ["O", "2i", 0.1157, 0.714, 0.8116], ["N", "2i", 0.2514, 0.3696, 0.0851], ["N", "2i", 0.421, 0.702, 0.1315]], "relaxed_in": "r²SCAN+rVV10", "starting_structure": "a measured one from the Crystallography Open Database"}, "values": {"band_gap_eV": 3.82, "gap_type": "indirect", "valence_top_at": "zone-boundary point k = (0.5, 0, 0)", "conduction_bottom_at": "zone-boundary point k = (0.5, 0, 0.5)", "least_direct_gap_eV": 3.88, "least_direct_gap_at": "zone-boundary point k = (0.5, 0, 0.5)", "band_gap_with_spin_orbit_eV": 3.82}, "ground_state": {"method": "r²SCAN+rVV10", "program": "dft", "energy_above_hull_meV_per_atom": 193, "band_gap_eV": 3.09, "magnetic_order": "none"}, "notes_on_the_results": {"notes": ["Spin–orbit coupling doesn't change the gap in r²SCAN on this structure, and so is taken not to change HSE06's.", "The remaining notes are on the crystal's structure and ground state.", "Its volume ends 7% smaller than in the measured structure from which it began. The calculation leaves out thermal and zero-point expansion."]}, "run_times": {"this_property": ["HSE06 single point with band energies (38 atoms, 18 k-points, bands at 6 k-points): 19 s on 16 vCPUs (AMD EPYC).", "r²SCAN single point, 2 runs (38 atoms): 5 s (32 k-points) and 13 s (120 k-points) on 16 vCPUs (AMD EPYC).", "r²SCAN single point with band energies, 2 runs (38 atoms, 32 k-points): 7 s (bands at 14 k-points) and 12 s (bands at 114 k-points) on 16 vCPUs (AMD EPYC).", "r²SCAN+SOC single point with band energies (38 atoms, 32 k-points, with a search for the band edges over many further k-points): 18 s on 16 vCPUs (AMD EPYC).", "Together these used 20 vCPU-minutes.", "Of these, the runs added for a study of the band edges with spin–orbit coupling (methods run: r²SCAN, r²SCAN+SOC) used 15 vCPU-minutes.", "A calculation may also rest on runs that weren't added for it."]}}